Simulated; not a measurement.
{"formula": "LaCu3Rh4O12", "space_group": "Im-3", "property": "magnetic ground state among collinear orders", "method": {"name": "r²SCAN+U (U = 3 eV on Cu)", "program": "dft", "known_error": "It can choose the wrong order, or give one to a crystal that really has none, and on three antiferromagnets of divalent Cu in our tests, r²SCAN with a U made the strongest coupling 1.3 to 1.9 times the measured one. Its competing phases and elements may have used any of our builds. Put on one zero, their energies agreed within 0.13 meV per atom in nine of ten, but about one magnetic run in fifty ended in another state."}, "notes": ["The moments are spins alone, and a site's is that within a sphere whose radius is about 0.4 of its atom's shortest bond. That holds only a third to three quarters of a 4d or 5d ion's spin."], "caution": "Some of these results are doubtful; see the notes after them.", "values": {"magnetic_order": "ferromagnetic", "kind_of_order_is_decided_in_this_method": false, "net_moment_μB_per_formula_unit": 6.0, "magnetisation_T": 0.33, "site_moments_μB": {"Cu": 0.64, "Rh": 0.41, "O": 0.17}, "spin_polarisation_at_fermi_level_percent": -89, "whole_band_gap_of_the_insulating_spin_eV": 1.12, "list_of_orders": [{"order": "parallel spins", "energy_meV_per_magnetic_atom": -8.3}, {"order": "spins opposed in 1/3 of the Cu–Rh pairs at 3.24 Å, 2/3 of the Cu–Cu pairs at 3.74 Å and none of the Rh–Rh pairs at 3.74 Å", "energy_meV_per_magnetic_atom": -5.8}, {"order": "spins opposed in 2/3 of the Cu–Rh pairs at 3.24 Å, 2/3 of the Cu–Cu pairs at 3.74 Å and none of the Rh–Rh pairs at 3.74 Å", "energy_meV_per_magnetic_atom": -2.8}, {"order": "Cu opposed to Rh (spins opposed in all of the Cu–Rh pairs at 3.24 Å, none of the Cu–Cu pairs at 3.74 Å and none of the Rh–Rh pairs at 3.74 Å) (0.3 μB on Rh)", "energy_meV_per_magnetic_atom": 0}]}, "structure": {"cell": {"a": 7.486}, "sites": [["La", "2a", 0, 0, 0], ["Cu", "6b", 0, 0.5, 0.5], ["Rh", "8c", 0.25, 0.25, 0.25], ["O", "24g", 0, 0.174, 0.3062]], "relaxed_in": "r²SCAN+U (U = 3 eV on Cu)", "starting_structure": "a calculated one from the Alexandria database"}, "ground_state": {"method": "r²SCAN+U", "program": "dft", "energy_above_hull_meV_per_atom": 8}, "notes_on_the_results": {"notes": ["By their coarse meshes of k-points, the list's energies can be several meV off.", "The polarisation is averaged over about 0.1 eV, and is negative since it favours the minority spin.", "The magnetic order is undecided, since the lowest states are too close to rank with confidence. One of them has a net moment of 4.0 μB per formula unit, and the values are for another.", "This is the lowest state found from 14 collinear starts. The list's distances and energies, per Cu or Rh atom, are from rougher runs with fewer k-points, on the structure relaxed from parallel spins. With the two compared states relaxed and with the full k-points, the best other state lies 3.7 meV per Cu or Rh atom higher. The list leaves out further states, from +11.6 up.", "The Rh ions lie on a symmetry axis and, by a rough count from the net moment, may have their d level partly filled, and no run started from a Jahn–Teller distortion that alternates from ion to ion. So r²SCAN+U could have missed a gap that needs such a distortion, or an order of the orbitals or charges.", "The electrons with a U may settle in several states, and this is the lowest that a search found in this cell.", "The ground state's Fermi level lies about 0.6 eV below a gap of about 0.3 eV, with 3 holes between them for every 20 atoms. It is a half-metal, with its gap in the majority spin. The polarisation's average reaches an edge of that gap, so the polarisation isn't a half-metal's 100% in the other spin, and the crystal may only be near one.", "The crystal comes out as a metal with its U, which suits insulators: a U favours moments, and an order of charges or orbitals that would open a gap can be missed.", "The ground state leaves out spin–orbit coupling, which is strong on Rh, and can change or remove the moments, and with them the order and any gap."]}}